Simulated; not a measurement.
{"formula": "Nb3Br8", "space_group": "R-3m", "property": "relaxed structure and ground state", "method": {"name": "vdW-DF3-opt2", "program": "VASP 6.6.1", "in_general": "The crystal is relaxed with density functional theory in VASP, a plane-wave PAW code, using vdW-DF3-opt2, a nonlocal van der Waals functional, with spin. DFT starts from a learned potential's guess (PET-MAD or PET-OMat) where that lies near the starting structure, and from the starting structure too where the guess goes far. A few collinear magnetic orders are tried wherever a moment survives, and the relaxation keeps the starting symmetry unless such an order lowers it. All this is at 0 K, for perfectly ordered crystals, without zero-point energy, spin–orbit coupling or a Hubbard U. VASP gives the energies, forces and stresses, and our own optimiser moves the atoms and the cell, with the stress corrected for the finite cutoff."}, "structure": {"cell": {"a": 7.065, "c": 38.571}, "sites": [["Nb", "18h", 0.1351, 0.8649, 0.4157], ["Br", "6c", 0, 0, 0.2144], ["Br", "6c", 0, 0, 0.3644], ["Br", "18h", 0.1632, 0.8368, 0.955], ["Br", "18h", 0.1668, 0.8332, 0.5389]], "relaxed_in": "vdW-DF3-opt2", "starting_structure": "a measured one from the Crystallography Open Database", "before_relaxation": {"space_group": "R-3m", "cell": {"a": 7.08, "c": 38.975}, "sites": [["Nb", "18h", 0.1357, 0.8643, 0.4159], ["Br", "6c", 0, 0, 0.2152], ["Br", "6c", 0, 0, 0.3648], ["Br", "18h", 0.163, 0.837, 0.9545], ["Br", "18h", 0.1663, 0.8337, 0.5398]]}}, "values": {"volume_Å3_per_atom": 25.26, "density_g_per_cm3": 5.49, "formation_energy_eV_per_atom": -0.974, "band_gap_eV": 0.06, "least_direct_gap_eV": 0.06, "magnetic_order": "none"}, "measured": ["Measured at an unlisted temperature: a = 7.080 Å and c = 38.975 Å (Journal of the Less-Common Metals 11, 31, 1966; COD 1539108). The relaxed volume is 1.5% smaller. In the measured cell, the relaxed fractional coordinates put every atom within 0.04 Å of its measured place."], "notes_on_the_results": {"notes": ["Relaxed Nb₃Br₈: space group R-3m, 22 atoms in the primitive cell, 25.26 Å³ per atom, 5.49 g/cm³", "Neighbours: Nb has 6 Br at 2.57 to 2.81 Å and 2 Nb at 2.86 Å [NbBr₆ octahedron, angles 80 to 111°]. Br1 has 3 Nb at 2.81 Å. Br2 has 3 Nb at 2.58 Å. Br3 has 2 Nb at 2.69 Å (103° apart). Br4 has 2 Nb at 2.57 Å (68° apart).", "The strongest bonds, judged by their lengths, form layers, and the shortest contact between those is Br–Br at 3.60 Å.", "Formation energy: −0.974 eV per atom, from bcc Nb (space group Im-3m) and solid Br₂ (space group Cmce).", "Magnetism: no moments. No lower state came from starting with parallel or opposed spins.", "Band gap (vdW-DF3-opt2): 0.06 eV, direct, at the zone-boundary point k = (0, 0, 1.5). Here k is in the reciprocal axes of the conventional cell."]}, "run_times": {"this_calculation": ["VASP, vdW-DF3-opt2 single point, 7 runs: from 86 s (22 atoms, 16 k-points, spin-polarised, light settings) to 30 min (44 atoms, 16 k-points, spin-polarised, light settings) on 32 vCPUs, summing to 61 min.", "The learned potential PET-OMat, finite-difference Hessian to precondition DFT's relaxation, 2 runs (22 atoms): 9 to 10 s each on 4 vCPUs (AMD EPYC).", "VASP, vdW-DF3-opt2 relaxation, 2 runs (22 atoms): 13 min (25 k-points, 8 steps) and 16 min (100 k-points, 3 steps) on 32 vCPUs.", "VASP, vdW-DF3-opt2 single point with band energies (22 atoms, 49 k-points, bands at 39 k-points): 5.5 min on 32 vCPUs (AMD EPYC).", "Together these used 51 vCPU-hours."]}}